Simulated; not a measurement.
{"formula": "YIr2Si2", "space_group": "P4/nmm", "property": "surface energy and work function", "of": {"face": "(1 0 1)", "termination": "half a plane of Y, with IrSi at 0.96 Å beneath it as cut"}, "method": {"name": "r²SCAN on a slab", "program": "dft", "known_error": "In our r²SCAN tests, work functions were 0.2 eV too low on average and up to 0.7 (37 faces of 16 crystals), and five elements' mean surface energies within 21% of measurement; compounds' are untested."}, "notes": ["The surface stress is rough: in our test on one face of a metal, it went from 0.8 to 1.9 N/m with the mesh and the thickness.", "The cut leaves half of one plane on each side, and a face that ends in a whole plane can have very different values.", "The cut breaks 22.9 Y–Si (3.15 to 3.17 Å), 13.7 Y–Ir (3.12 to 3.23 Å), 9.1 Ir–Si (2.41 to 2.42 Å) and 4.6 Ir–Ir (2.90 Å) bonds per nm², for the two new faces together.", "The slab is bare and stoichiometric. A learned potential (PET-OMat) chose its cut and starting positions, from which r²SCAN relaxed it. A reconstruction may have been missed, and no other thickness was tried.", "The values leave out spin–orbit coupling.", "The remaining notes are on the crystal's structure and ground state.", "A real form can lie above another if it is made at high pressure or temperature. DFT can also misrank two forms, as r²SCAN puts rutile above anatase, and hcp Co above bcc."], "caution": "The crystal's structure or ground state is in some doubt; see the notes after the results.", "values": {"surface_energy_J_per_m2": 1.91, "work_function_eV": 3.71, "tensile_surface_stress_averaged_over_directions_N_per_m": 2.4, "outer_atoms_move_out_from_slab_middle_A": {"Y": -0.32}}, "structure": {"origin_choice": 2, "cell": {"a": 4.108, "c": 9.819}, "sites": [["Y", "2c", 0.25, 0.25, 0.2541], ["Ir", "2a", 0.75, 0.25, 0], ["Ir", "2c", 0.25, 0.25, 0.6288], ["Si", "2b", 0.75, 0.25, 0.5], ["Si", "2c", 0.25, 0.25, 0.8696]], "relaxed_in": "r²SCAN", "starting_structure": "a measured one from the Crystallography Open Database", "slab": {"atoms": 30, "thickness_A": 11.4, "surface_cell": {"a": 4.11, "b": 10.64, "gamma": 90.0}}}, "ground_state": {"method": "r²SCAN", "program": "dft", "energy_above_hull_meV_per_atom": 28, "magnetic_order": "none"}, "notes_on_the_results": {"notes": ["Another cut of this face gives 1.95 J/m², as the mean of its two sides.", "The remaining notes are on the crystal's structure and ground state.", "The crystal lies 28 meV per atom above another structure of this formula, one from the Materials Project in space group I4/mmm."]}, "run_times": {"this_property": ["The learned potential PET-OMat, first guess at the structure, which DFT may not use (10 atoms): 8 s on 4 vCPUs (Intel Xeon).", "The learned potential PET-OMat, screening and relaxations of candidate slabs, 3 runs (at most 112 atoms): from 25 s (1 face) to 3.6 min (13 faces) on 16 vCPUs (AMD EPYC), summing to 4.8 min.", "r²SCAN relaxation in a fixed cell, 5 runs (cell with vacuum): from 19 s (40 atoms, 49 k-points, 5 steps) to 2.4 min (30 atoms, 36 k-points, 7 steps) on 16 vCPUs, summing to 4.7 min.", "r²SCAN single point, 9 runs: from 11 s (20 atoms, 700 k-points) to 1.7 min (30 atoms, 84 k-points, cell with vacuum) on 16 vCPUs, summing to 6.1 min.", "Together these used 4.2 vCPU-hours.", "These runs were for 5 cuts of its faces together."]}}